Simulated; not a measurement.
{"formula": "SrCuScSe2S", "space_group": "Cmcm", "property": "point defect", "of": {"defect": "F on Se's site"}, "method": {"name": "DD-RSH-CAM supercell at one k-point, with the atoms held where r²SCAN left them after a search in PBEsol, and corrected for its size", "program": "VASP 6.6.1, with our DFT code for the band gap and the permittivities, and pydefect 0.10.1 for the correction", "known_error": "Seventeen donors' levels were 0.19 eV from measured ones on average, but the six deeper than 0.1 eV were 0.4 off and the worst 1.7."}, "notes": ["Charges from +1 to −1 were calculated, in a supercell of 60 atoms whose images lie 9.9 Å apart. There, at one mean-value k-point, away from Γ, VASP relaxed eleven defect structures with PBEsol, and then, with r²SCAN, the best at each charge that the defect held. A relaxation stops, often at its first step in the second functional, once it is predicted to gain under 4 meV more in the first or 8 meV in the second, and that gain is counted. One that runs out of steps may have up to 50 meV left. The size correction (after Kumagai and Oba) uses a static permittivity of 14 to 21 by axis.", "Only the nearest neighbours are listed, so longer bonds may be left out.", "A shallow level's depth isn't the hybrid's own, since the model takes its mass and permittivity from the study in r²SCAN.", "The remaining notes are on the crystal's structure and ground state.", "r²SCAN puts Cu's and Ag's filled d levels too high, so such a compound's gap is typically 0.6 to 1.1 eV too narrow, and can close."], "structure": {"cell": {"a": 3.935, "b": 13.292, "c": 9.914}, "sites": [["Sr", "4c", 0, 0.2606, 0.25], ["Cu", "4c", 0, 0.5253, 0.25], ["Sc", "4a", 0, 0, 0], ["Se", "8f", 0, 0.3635, 0.5564], ["S", "4c", 0, 0.9319, 0.25]], "relaxed_in": "r²SCAN", "starting_structure": "a calculated one from the Open Quantum Materials Database"}, "values": {"host_band_gap_eV": 2.02, "stable_charges": [1, 0], "transition_levels": [{"charges": "+1/0", "above_valence_band_eV": 1.99, "below_conduction_band_eV": 0.03, "kind": "shallow donor"}]}, "ground_state": {"method": "r²SCAN", "program": "our DFT code", "energy_above_hull_meV_per_atom": 0, "magnetic_order": "none"}, "notes_on_the_results": {"notes": ["VASP then ran DD-RSH-CAM on three of the defect's structures and on the perfect cell, with the atoms held. Those are the states that were stable in r²SCAN or might become so, and the hybrid hasn't tested any other charge. The valence-band top is the perfect cell's highest level, moved by r²SCAN's step from its k-point to the true top, and the gap of 2.0 eV is DD-RSH-CAM's by our DFT code. DD-RSH-CAM's share of exact exchange falls from 100% at short range to 13% at long range, which is the inverse of the crystal's electronic permittivity, and is half way between at 0.4 Å. In our tests DD-RSH-CAM gives Cu₂O its measured gap, but makes those of CuCl, CuBr and CuI 0.5 to 0.8 eV too wide.", "As the Fermi level rises through the gap, the defect's charge goes from +1 to 0. (+1/0) is shallow: no deeper state of its electron was found, and a hydrogen-like model with a calculated band mass of 0.64 free-electron masses binds it by roughly 0.028 eV. No negative state was found to be stable in the gap (though the crossing (+1/−1) lies only 0.31 eV inside the conduction band).", "Counting from the valence-band top, the study from r²SCAN's energies, in HSE06's gap of 1.6 eV, has (+1/0) shallow, about 0.028 eV from the conduction-band bottom by a hydrogen-like model.", "At a charge of +1, it has 2 Sc at 2.17 Å, where Se had 1 Cu at 2.42 Å, 2 Sc at 2.73 Å and 3 Sr at 3.21 to 3.33 Å (of which 3 Sr are now 3.67 to 3.92 Å away and 1 Cu is now 2.83 Å away), and lies 0.8 Å off the site.", "In DD-RSH-CAM some of the charge is in a band at a charge of 0, so that state is left out.", "At a charge of −1 the extra electrons spread widely from each of the search's usual starting structures that settled in PBEsol, whose conduction band lies too low. So four distorted starting structures were relaxed again at a k-point where that band lies 0.35 eV higher. The lowest structure that kept those electrons localised was relaxed in r²SCAN at the usual k-point, and kept them there too.", "These further numbers aren't settled. A state at a charge of 0 isn't counted, since some of the charge is in a band. If it is counted, then by DD-RSH-CAM's own states, at +1, 0 and −1, (+1/0) lies 0.13 eV inside the conduction band. The energy of so spread an electron depends on the cell. At its one k-point, the perfect crystal's lowest empty level lies 0.41 eV above the conduction-band bottom, and the electron gains up to 0.22 eV by exchange with itself."]}, "run_times": {"this_property": ["Our DFT code, r²SCAN DFPT permittivity and Born charges with their ground state (12 atoms, 96 k-points, further k-points of its own for the field's response): 36 s on 16 vCPUs (AMD EPYC).", "Our DFT code, RPA@r²SCAN dielectric matrix at one q-point with its ground state (12 atoms, 3 k-points, 1,082 empty bands, 150 eV screening cutoff): 28 s on 16 vCPUs (Intel Xeon).", "Our DFT code, DD-RSH-CAM single point (12 atoms, 81 k-points): 5.1 min on 16 vCPUs (Intel Xeon).", "Our DFT code, DD-RSH-CAM's screened stand-in single point with band energies (12 atoms, 81 k-points, bands at 1 k-point): 2.9 min on 16 vCPUs (Intel Xeon).", "Our DFT code, r²SCAN single point (12 atoms, 48 k-points): 14 s on 4 vCPUs (Intel Xeon).", "Our DFT code, HSE06 single point with band energies (12 atoms, 81 k-points, bands at 1 k-point): 94 s on 16 vCPUs (AMD EPYC).", "Our DFT code, r²SCAN single point with band energies (12 atoms, 96 k-points, bands at 4 k-points): 33 s on 4 vCPUs (Intel Xeon).", "Our DFT code, r²SCAN DFPT Γ-point phonons, permittivity and Born charges with their ground state (12 atoms, 96 k-points, further k-points of its own for the field's response): 53 s on 16 vCPUs (AMD EPYC).", "pydefect, finite-size charge corrections, 13 runs: 2 to 3 s each on 4 vCPUs (AMD EPYC), summing to 34 s.", "Its runs, timed or not, include those on the perfect crystal, and the semilocal search for the defect's structures."]}}